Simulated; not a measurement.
{"formula": "Nd2HoIn3Te6", "space_group": "C2/m", "property": "relaxed structure and formation energy", "method": {"name": "r²SCAN+rVV10", "program": "our DFT code"}, "notes": ["A learned potential took the relaxation's first steps, and DFT finished it. No distortion of lower symmetry was looked for, except any that an order of spins or orbitals brings, so the crystal may be unstable against one.", "The values with spin–orbit coupling rest on a further run, with no atom moved. All the others leave it out. In our tests on six compounds, our DFT code and VASP differed by 0.01 eV per atom on average in the coupling's effect on the formation energy. The coupling's change in the states at the Fermi level is from a coarse mesh of k-points, which in our tests left it up to 0.06 per eV per atom off.", "The hull is built from a list of measured and predicted phases of these elements, in the same method. Most of those were relaxed by a learned potential and then loosely by DFT, which in a few left the potential's cell as it was.", "A label such as In1 counts that element's sites, in the structure's order.", "Our list of phases has no other structure of this formula, so none was compared.", "Nd and Ho are calculated as trivalent, with their 4f electrons held in the core, so those moments and levels are left out. Their PAW files are pslibrary's, regenerated with an added f projector that was set by agreement with VASP.", "Holding 4f in the core leaves false steps in formation energy from one lanthanide to the next. The energy above the hull mostly cancels these steps. A frozen 4f shell overstates the lanthanides' contraction.", "Its values with spin–orbit coupling are our DFT code's without it, plus the changes that VASP finds in r²SCAN, since our DFT code can't add it with our PAW files that hold 4f electrons in the core."], "caution": "Some of these results are doubtful; see the notes after them.", "structure": {"cell": {"a": 7.688, "b": 13.31, "c": 8.419, "beta": 107.7}, "sites": [["Nd", "4g", 0, 0.3336, 0], ["Ho", "2a", 0, 0, 0], ["In", "2d", 0, 0.5, 0.5], ["In", "4h", 0, 0.1688, 0.5], ["Te", "4i", 0.2482, 0, 0.7716], ["Te", "8j", 0.2371, 0.1622, 0.2253]], "relaxed_in": "r²SCAN+rVV10", "before_relaxation": {"source": "a calculated one from the Alexandria database", "space_group": "C2/m", "cell": {"a": 7.767, "b": 13.45, "c": 8.514, "beta": 107.71}, "sites": [["Nd", "4g", 0, 0.3337, 0], ["Ho", "2a", 0, 0, 0], ["In", "2d", 0, 0.5, 0.5], ["In", "4h", 0, 0.169, 0.5], ["Te", "4i", 0.2494, 0, 0.7744], ["Te", "8j", 0.2366, 0.1624, 0.223]]}}, "values": {"formation_energy_eV_per_atom": -1.144, "energy_above_hull_meV_per_atom": 38, "band_gap_eV": 0.0, "states_at_fermi_level_per_eV_per_atom": 0.02, "unenhanced_sommerfeld_coefficient_mJ_per_K2_per_mol_of_atoms": 0.05, "density_g_per_cm3": 6.33, "volume_Å3_per_atom": 34.2, "magnetic_order_without_4f_moments": "none", "formation_energy_with_spin_orbit_eV_per_atom": -1.129, "band_gap_with_spin_orbit_eV": 0.0, "states_at_fermi_level_with_spin_orbit_per_eV_per_atom": 0.03, "dimensions_of_bonding": 3, "is_polar": false, "nearest_neighbours_Å": {"Ho–Te": 3.08, "Nd–Te": 3.16, "In–Te": 3.35}, "neighbours": {"Nd": "6 Te (2 at 3.16, 2 at 3.17 and 2 at 3.18 Å) [NdTe₆ octahedron]", "Ho": "6 Te (4 at 3.08 and 2 at 3.09 Å) [HoTe₆ octahedron]", "In1": "6 Te (4 at 3.35 and 2 at 3.42 Å) [InTe₆ octahedron, angles 80 to 100°]", "In2": "6 Te (2 at 3.35, 2 at 3.36 and 2 at 3.41 Å) [InTe₆ octahedron, angles 80 to 99°]", "Te1": "1 Ho at 3.09 Å, 2 Nd at 3.18 Å and 3 In (2 at 3.36 and 1 at 3.42 Å)", "Te2": "1 Ho at 3.08 Å, 2 Nd at 3.16 and 3.17 Å and 3 In (2 at 3.35 and 1 at 3.41 Å)"}, "lowest_mixture_of_other_formulas": [{"formula": "Nd2Te3", "space_group": "Pnma", "share_of_atoms": 0.417, "formation_energy_eV_per_atom": -1.743, "structure_is_from": "the Materials Project"}, {"formula": "In4Te3", "space_group": "Pnnm", "share_of_atoms": 0.292, "formation_energy_eV_per_atom": -0.377, "structure_is_from": "the Materials Project"}, {"formula": "Ho2Te3", "space_group": "Fddd", "share_of_atoms": 0.208, "formation_energy_eV_per_atom": -1.662, "structure_is_from": "the Materials Project"}, {"formula": "In", "share_of_atoms": 0.083}], "energy_above_that_mixture_meV_per_atom": 38}, "notes_on_the_results": {"notes": ["The states at the Fermi level are averaged over about 0.1 eV. Its bands overlap so little that this average may be what gives it most of them, so they and the Sommerfeld coefficient are only rough.", "Through its 6 Te, Nd shares edges with 3 Nd, 3 Ho and 6 In, and corners with 6 In. Through its 6 Te, Ho shares edges with 6 Nd and 6 In, and corners with 6 In. Through its 6 Te, each In shares edges with 4 Nd, 2 Ho and 6 In, and corners with 4 Nd and 2 Ho.", "The formation energy is relative to double hcp Nd, hcp Ho (taken without spin, though weak 5d moments would lower that metal by about 20 meV per atom in r²SCAN with 4f frozen), fcc In and trigonal Te.", "No lower state came from starting with parallel spins.", "It has no gap, as the valence and conduction bands overlap, by at least 0.06 eV.", "In VASP's r²SCAN it has no gap with spin–orbit coupling, as the valence and conduction bands overlap by at least 0.12 eV. Without it there is none, as they overlap by at least 0.06 eV. The two overlaps come from different k-points, so a change in them needn't all be the coupling's.", "Its bands, in r²SCAN+rVV10, touch or overlap only slightly, and that functional can close a real gap."], "on_the_method": {"known_error": "On compounds with a large volume per atom in our tests, it missed measured formation enthalpies by 0.06 eV per atom and volumes by 1.7% on average. Its competing phases and elements may have used any of our builds. Put on one zero, their energies agreed within 0.13 meV per atom in nine of ten, but about one magnetic run in fifty ended in another state."}}, "run_times": {"relaxation_and_ground_state": ["The learned potential PET-OMat, first guess at the structure, which DFT may not use (12 atoms): 8 s on 4 vCPUs (Intel Xeon).", "Our DFT code, r²SCAN+rVV10 single point (12 atoms, 3×3×3 k-mesh, spin-polarised): 33 s on 4 vCPUs (Intel Xeon).", "Our DFT code, r²SCAN+rVV10 single point, 4 runs (12 atoms): from 10 s (100 k-points, light settings) to 18 s (100 k-points, spin-polarised, light settings) on 16 vCPUs (Intel Xeon), summing to 54 s.", "Our DFT code, r²SCAN+rVV10 relaxation, 2 runs (12 atoms): 16 s (48 k-points, 6 steps) and 32 s (240 k-points, 2 steps) on 16 vCPUs (Intel Xeon).", "Our DFT code, r²SCAN+rVV10 single point with band energies, 2 runs (12 atoms, 5×5×5 k-mesh): 9 s (bands at 55 k-points) and 35 s (bands at 196 k-points) on 16 vCPUs."]}}